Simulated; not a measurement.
{"material": "amorphous SiO₂/largely crystalline HfO₂ with an oxide layer of 50% Ba and 50% Y, at 3.6×10¹⁴ cations/cm²", "family": "thinner and thicker dipole layers between amorphous silica and largely crystalline hafnia", "design": {"dopant": "Y", "codopant": "Ba", "share": 50, "cations": 4}, "added_cations_1e14_per_cm2": {"Ba": 1.81, "Y": 1.81}, "method": "Learned potentials made this structure. NEP89 quenched the two films, and PET-MAD relaxed them, and then, with every mass set to 25 u, melted the middle of the stack at 5000 K, held it at 3200 K for 4.5 ps, cooled it to 1400 K in 9 ps and then to 100 K, and relaxed it. r²SCAN at 500 eV (PAW, Γ point, dipole correction) then relaxed it for up to 12 steps, towards 0.12 eV/Å. Atoms tagged 0 stayed where the potentials put them, and those tagged 2 moved as one body. The undoped stacks' and crystalline oxides' values were calculated beforehand in the DFT code, with the same PAW files. A threshold shift is the vacuum step of a blank, which is the same stack with a layer of HfO₂, less this stack's. The blank's layer has as many cations as this one. What HSE06 adds to the blank is taken from a blank with eight. No cell was tested for whether bonds still join the silica to the hafnia.", "check_against_measurements": "At this dose the method failed its check. With La, Al and Y, mean shifts from the blank were 0.165 V off, where predicting no shift gives 0.166, though the three came out in the measured order. From the stack with no layer, which wasn't the check's zero, they were 0.05 V off. The measured values were interpolated or scaled from other doses, and the other elements and quantities are unchecked at this one. No measured shift was compared for Ba. Measured with Y alone, in other stacks: −0.14 V for 0.1 nm of its oxide, and −0.22 V for 0.7 nm (Zheng et al., IEEE Transactions on Electron Devices, 2022).", "limits": "There is no silicon channel, gate metal or fixed charge, and the layer was put at the interface by hand. The potentials have no explicit long-range electrostatics. PET-MAD's energies favour large dipoles more than r²SCAN's do, so it probably exaggerates differences between layers. The slab's free faces can set its gap. The melt's height is fixed by an assumed volume for each oxide, which the added thickness mostly repeats.", "note": "This is one small glass. Its step scatters from glass to glass by 0.6 to 1.2 V, depending on the layer, so only the mean of many is a prediction. A state's shares are as the DFT code divides it among the atoms, and another division would give other shares.", "zero_of_the_shifts": "The blank only adds HfO₂ to HfO₂, which should shift nothing, yet its vacuum step lies 0.21 ± 0.05 V from that of the stack with no layer, for an unknown cause. So the zero of these shifts is unsure by about that much, and those from the blank were mostly more negative than the measured ones.", "threshold_shift_of_all_cells_V": {"mean": -0.535, "standard_error": 0.074, "cells": 128, "mean_from_the_stack_with_no_layer": -0.322}, "r2SCAN": {"vacuum_step_hafnia_less_silica_eV": 1.697, "slab_gap_eV": 2.585, "highest_filled_state_shares": {"Si": 0.0, "O": 0.95, "Hf": 0.05, "Ba": 0.0, "Y": 0.0}, "lowest_empty_state_shares": {"Si": 0.31, "O": 0.69, "Hf": 0.0, "Ba": 0.0, "Y": 0.0}, "threshold_shift_V": -2.628, "largest_force_left_eV_per_angstrom": 0.112, "dopants": {"Ba": {"effective_coordination_number": 5.58, "oxygen_bond_angstrom": 2.712, "share_of_its_oxygens_on_Si": 0.33, "share_of_its_oxygens_on_Hf": 0.92}, "Y": {"effective_coordination_number": 5.4, "oxygen_bond_angstrom": 2.237, "share_of_its_oxygens_on_Si": 0.25, "share_of_its_oxygens_on_Hf": 0.92}}, "Si_O_Si_bridges": 43, "oxygens_on_one_Si": 9, "O_O_bonds": 0}, "structure_from_the_learned_potentials": {"cell_angstrom": [10.5, 10.5, 28.0], "elements": "Si O Si O O Si Si O Si O O O O Si O Si O O O O Si O Si O O Si Si Si O O O O Si O O Si O O O Si O O O Si O Si O O O O O O O Si Si O O O O O O O Si Si Si O Si O O Si O O O Hf O O O Hf Hf O Hf O O O O O O O O O O Hf O O O Hf O O O Hf O O O O O Hf O O O Hf O Hf O Hf Hf O Hf O O O O O Hf Hf O Hf Hf O O O Hf O Hf Hf O O Hf O O O Hf O Hf Hf O O O Ba Y O Y Ba O", "tags": "000011000110111111111010000111101010110101001101010011001110000000001100122111212212122122211111112122112221221221221211122211112212211221222111111111111", "positions_angstrom": [[4.75, 7.036, 8.708], [2.42, 5.132, 5.962], [0.911, 1.338, 6.227], [9.968, 1.146, 5.458], [8.331, 0.303, 11.932], [7.373, 5.692, 9.396], [4.015, 5.354, 6.339], [6.361, 6.863, 8.918], [9.177, 10.267, 5.891], [10.231, 7.524, 9.835], [5.677, 0.76, 11.886], [8.077, 5.046, 8.06], [2.624, 4.742, 16.268], [4.231, 0.739, 11.083], [6.554, 4.538, 10.181], [0.733, 8.686, 12.655], [2.552, 4.288, 12.807], [9.805, 7.923, 12.335], [4.526, 0.883, 9.492], [2.023, 8.894, 9.45], [2.557, 4.951, 9.017], [4.184, 5.686, 7.948], [2.946, 8.472, 10.724], [8.884, 2.545, 8.172], [4.571, 6.675, 5.551], [6.017, 2.934, 6.314], [1.333, 4.062, 6.555], [7.163, 1.227, 11.344], [1.93, 7.842, 11.809], [8.934, 6.549, 14.718], [3.654, 9.767, 11.357], [9.097, 10.41, 7.531], [3.963, 3.849, 16.474], [2.568, 8.235, 5.57], [3.288, 1.958, 11.547], [8.727, 3.839, 7.199], [0.532, 10.119, 11.928], [7.1, 1.153, 9.732], [7.56, 3.459, 6.11], [9.62, 6.801, 11.173], [10.188, 4.301, 6.562], [7.156, 5.183, 12.794], [1.618, 2.688, 5.721], [0.97, 7.788, 8.923], [1.781, 6.322, 8.983], [9.926, 0.788, 11.729], [4.386, 8.223, 7.647], [10.184, 1.863, 12.91], [6.209, 0.022, 7.566], [9.907, 1.036, 10.054], [0.701, 8.116, 7.388], [10.209, 9.089, 5.37], [3.252, 4.308, 10.255], [3.461, 3.586, 11.768], [6.171, 10.5, 5.936], [0.667, 1.459, 7.826], [8.182, 6.491, 10.516], [5.024, 3.766, 12.137], [4.047, 7.374, 10.13], [5.818, 1.536, 5.475], [7.659, 10.104, 5.36], [1.819, 3.884, 8.077], [4.148, 8.184, 6.025], [5.887, 1.155, 8.676], [1.2, 8.951, 6.084], [4.926, 4.071, 5.922], [9.696, 1.158, 8.416], [5.078, 9.391, 5.435], [7.391, 2.734, 11.884], [6.539, 4.134, 11.767], [1.77, 10.483, 6.096], [5.759, 2.565, 7.885], [3.665, 5.949, 18.378], [4.271, 2.4, 22.215], [0.271, 9.404, 20.627], [6.542, 4.135, 18.898], [3.574, 7.095, 14.475], [5.58, 9.319, 18.177], [6.937, 7.65, 21.112], [10.009, 5.452, 17.536], [4.274, 5.899, 22.214], [3.128, 0.651, 22.637], [1.697, 0.8, 18.934], [5.57, 7.648, 22.585], [4.423, 8.216, 16.977], [0.273, 5.902, 20.627], [5.522, 9.403, 20.628], [6.438, 7.674, 19.017], [0.318, 4.15, 22.582], [8.047, 2.4, 20.824], [8.05, 5.9, 20.822], [2.936, 1.022, 16.705], [1.207, 8.672, 14.156], [9.709, 0.604, 18.658], [5.34, 4.759, 16.491], [5.576, 5.951, 18.41], [9.442, 8.879, 17.409], [3.83, 2.994, 17.88], [8.378, 4.15, 22.635], [1.68, 5.857, 17.973], [5.519, 2.401, 20.628], [3.13, 7.651, 22.636], [3.977, 2.55, 15.477], [7.444, 6.327, 17.0], [0.268, 2.399, 20.624], [9.523, 2.399, 22.211], [3.127, 4.151, 22.64], [8.864, 0.731, 15.379], [5.569, 4.149, 22.584], [9.526, 9.399, 22.215], [6.791, 9.717, 16.668], [9.522, 5.899, 22.212], [0.321, 0.651, 22.584], [0.427, 2.339, 18.434], [1.686, 4.15, 21.111], [2.8, 9.401, 20.825], [10.049, 2.298, 15.007], [5.522, 5.9, 20.627], [6.77, 2.113, 16.97], [9.351, 2.625, 17.192], [1.41, 4.049, 18.943], [8.38, 0.652, 22.639], [4.273, 9.4, 22.214], [6.936, 0.65, 21.113], [1.777, 9.781, 16.929], [0.546, 9.496, 18.482], [9.382, 7.02, 16.623], [6.824, 0.558, 19.001], [2.797, 2.401, 20.826], [2.8, 5.899, 20.825], [5.554, 2.175, 18.561], [5.57, 0.652, 22.586], [1.686, 0.65, 21.11], [2.761, 8.519, 15.619], [0.22, 4.221, 14.491], [8.048, 9.401, 20.831], [1.688, 7.65, 21.11], [3.643, 10.342, 15.251], [8.379, 7.648, 22.638], [0.32, 7.652, 22.583], [6.936, 4.15, 21.11], [1.154, 1.999, 16.42], [8.261, 0.534, 17.264], [9.08, 4.956, 13.62], [8.3, 3.469, 14.8], [4.397, 0.511, 18.054], [10.094, 5.438, 11.874], [6.005, 1.129, 14.677], [7.838, 4.13, 16.935], [1.223, 7.015, 16.27], [1.956, 5.618, 14.385], [6.038, 7.041, 14.906], [1.389, 7.667, 18.957]]}, "structure_after_r2SCAN": {"cell_angstrom": [10.5, 10.5, 28.0], "elements": "Si O Si O O Si Si O Si O O O O Si O Si O O O O Si O Si O O Si Si Si O O O O Si O O Si O O O Si O O O Si O Si O O O O O O O Si Si O O O O O O O Si Si Si O Si O O Si O O O Hf O O O Hf Hf O Hf O O O O O O O O O O Hf O O O Hf O O O Hf O O O O O Hf O O O Hf O Hf O Hf Hf O Hf O O O O O Hf Hf O Hf Hf O O O Hf O Hf Hf O O Hf O O O Hf O Hf Hf O O O Ba Y O Y Ba O", "tags": "000011000110111111111010000111101010110101001101010011001110000000001100122111212212122122211111112122112221221221221211122211112212211221222111111111111", "positions_angstrom": [[4.75, 7.036, 8.708], [2.42, 5.132, 5.962], [0.911, 1.338, 6.227], [9.968, 1.146, 5.458], [8.309, 0.175, 11.855], [7.357, 5.673, 9.4], [4.015, 5.354, 6.339], [6.361, 6.863, 8.918], [9.177, 10.267, 5.891], [10.222, 7.455, 9.798], [5.684, 0.708, 11.812], [8.077, 5.046, 8.06], [2.632, 4.364, 16.13], [4.228, 0.677, 11.045], [6.524, 4.505, 10.14], [0.73, 8.549, 12.638], [2.474, 4.187, 12.64], [9.821, 7.769, 12.317], [4.522, 0.827, 9.452], [2.033, 8.887, 9.433], [2.556, 4.945, 9.023], [4.184, 5.686, 7.948], [2.934, 8.428, 10.719], [8.884, 2.545, 8.172], [4.571, 6.675, 5.551], [6.017, 2.934, 6.314], [1.333, 4.062, 6.555], [7.178, 1.158, 11.301], [1.917, 7.743, 11.741], [9.089, 6.172, 14.54], [3.662, 9.707, 11.349], [9.097, 10.41, 7.531], [3.979, 3.477, 16.299], [2.568, 8.235, 5.57], [3.254, 1.874, 11.466], [8.727, 3.839, 7.199], [0.497, 9.966, 11.871], [7.12, 1.122, 9.688], [7.56, 3.459, 6.11], [9.631, 6.683, 11.139], [10.188, 4.301, 6.562], [7.163, 5.058, 12.744], [1.618, 2.688, 5.721], [0.97, 7.788, 8.923], [1.805, 6.323, 8.949], [9.913, 0.65, 11.678], [4.386, 8.223, 7.647], [10.161, 1.754, 12.801], [6.209, 0.022, 7.566], [9.905, 0.957, 10.018], [0.701, 8.116, 7.388], [10.209, 9.089, 5.37], [3.328, 4.255, 10.177], [3.456, 3.491, 11.685], [6.171, 10.5, 5.936], [0.667, 1.459, 7.826], [8.158, 6.467, 10.517], [5.017, 3.64, 12.071], [4.048, 7.351, 10.121], [5.818, 1.536, 5.475], [7.659, 10.104, 5.36], [1.819, 3.884, 8.077], [4.148, 8.184, 6.025], [5.887, 1.155, 8.676], [1.2, 8.951, 6.084], [4.926, 4.071, 5.922], [9.696, 1.158, 8.416], [5.078, 9.391, 5.435], [7.43, 2.673, 11.787], [6.524, 4.042, 11.715], [1.77, 10.483, 6.096], [5.759, 2.565, 7.885], [3.674, 5.567, 18.218], [4.292, 1.997, 22.045], [0.292, 9.001, 20.456], [6.548, 3.738, 18.723], [3.556, 6.79, 14.306], [5.618, 8.934, 18.049], [6.958, 7.247, 20.942], [10.027, 5.071, 17.361], [4.295, 5.496, 22.044], [3.149, 0.248, 22.466], [1.724, 0.427, 18.767], [5.591, 7.246, 22.414], [4.47, 7.825, 16.837], [0.294, 5.499, 20.456], [5.542, 9.0, 20.458], [6.468, 7.275, 18.839], [0.339, 3.747, 22.411], [8.068, 1.997, 20.653], [8.07, 5.498, 20.651], [2.973, 0.673, 16.582], [1.234, 8.534, 14.114], [9.738, 0.223, 18.488], [5.347, 4.395, 16.33], [5.575, 5.566, 18.264], [9.476, 8.521, 17.233], [3.865, 2.586, 17.687], [8.398, 3.748, 22.464], [1.689, 5.472, 17.848], [5.54, 1.999, 20.458], [3.15, 7.248, 22.466], [3.99, 2.201, 15.278], [7.474, 5.967, 16.797], [0.289, 1.996, 20.453], [9.544, 1.996, 22.041], [3.148, 3.748, 22.469], [8.904, 0.381, 15.213], [5.59, 3.746, 22.414], [9.546, 8.996, 22.044], [6.817, 9.32, 16.508], [9.543, 5.496, 22.041], [0.342, 0.248, 22.413], [0.448, 1.956, 18.306], [1.707, 3.748, 20.94], [2.82, 8.998, 20.654], [10.069, 1.99, 14.979], [5.542, 5.497, 20.457], [6.807, 1.728, 16.815], [9.384, 2.274, 17.037], [1.444, 3.653, 18.775], [8.4, 0.249, 22.468], [4.294, 8.998, 22.043], [6.957, 0.248, 20.943], [1.822, 9.437, 16.797], [0.573, 9.111, 18.329], [9.394, 6.644, 16.468], [6.863, 0.157, 18.818], [2.817, 1.998, 20.655], [2.821, 5.496, 20.654], [5.585, 1.782, 18.404], [5.59, 0.249, 22.415], [1.707, 0.247, 20.939], [2.832, 8.192, 15.533], [0.245, 3.88, 14.384], [8.069, 8.998, 20.66], [1.709, 7.248, 20.94], [3.714, 9.99, 15.129], [8.4, 7.245, 22.468], [0.341, 7.249, 22.412], [6.956, 3.748, 20.94], [1.189, 1.641, 16.282], [8.296, 0.115, 17.105], [9.136, 4.57, 13.469], [8.3, 3.16, 14.675], [4.433, 0.122, 17.907], [10.098, 5.262, 11.703], [6.029, 0.73, 14.607], [7.847, 3.77, 16.798], [1.26, 6.677, 16.139], [1.908, 5.349, 14.351], [6.036, 6.677, 14.763], [1.418, 7.29, 18.79]]}, "run_times": ["melt and quench of 2 cells with the learned potential PET-MAD, 64 runs (153 atoms): 1,870 to 5,090 s each on 4 vCPUs (AMD EPYC, Intel Xeon).", "r²SCAN relaxation, 128 runs (153 atoms): 103 to 1,250 s each on 16 vCPUs (AMD EPYC, Intel Xeon).", "HSE06 single point, 4 runs (153 atoms): 381 to 768 s each on 16 vCPUs (AMD EPYC, Intel Xeon)."]}